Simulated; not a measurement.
{"formula": "SrGaO(BO3)", "space_group": "Pbam", "property": "elastic stiffness", "method": {"name": "r²SCAN, from the stresses under strains of about 1% with the atoms relaxed, at 0 K", "program": "dft", "known_error": "In our tests of r²SCAN on semiconductors and insulators without moments, the bulk modulus was typically 6% from the measured one (167 crystals), and the shear modulus 4%, mostly too high (57)."}, "notes": ["The constants are the independent ones, in Voigt's notation, with x along a and y in the plane of a and b.", "The remaining notes are on the crystal's structure and ground state.", "The gap in r²SCAN is typically 20 to 30% too narrow, by our tests."], "caution": "Some of these results are doubtful; see the notes after them.", "structure": {"cell": {"a": 9.036, "b": 15.44, "c": 5.912}, "sites": [["Sr", "4g", 0.0726, 0.121, 0], ["Sr", "4h", 0.2138, 0.9796, 0.5], ["Ga", "8i", 0.0379, 0.6536, 0.2493], ["B", "4g", 0.2063, 0.425, 0], ["B", "4h", 0.0178, 0.1873, 0.5], ["O", "4g", 0.1547, 0.6454, 0], ["O", "4g", 0.1614, 0.9674, 0], ["O", "4h", 0.0294, 0.0993, 0.5], ["O", "4h", 0.1229, 0.6078, 0.5], ["O", "8i", 0.0105, 0.2309, 0.2956], ["O", "8i", 0.1406, 0.4034, 0.2037]], "relaxed_in": "r²SCAN", "starting_structure": "a calculated one from the Materials Project"}, "values": {"bulk_modulus_GPa": null, "shear_modulus_GPa": null, "young_modulus_GPa": null, "poisson_ratio": null, "elastically_stable": false, "elastic_constants_GPa": {"C11": 108, "C12": 77.7, "C13": 56.9, "C22": 109, "C23": 60.9, "C33": 150, "C44": 19.0, "C55": -0.7, "C66": 16.2}, "density_g_per_cm3": 3.74}, "ground_state": {"method": "r²SCAN", "program": "dft", "energy_above_hull_meV_per_atom": 5, "magnetic_order": "none"}, "notes_on_the_results": {"notes": ["The crystal is mechanically unstable, and has no moduli: the strain ε₅ lowers its energy. That strain's stiffness is so near zero that a small error could reverse this.", "The remaining notes are on the crystal's structure and ground state.", "The crystal's relaxation began in space group P2_12_12 with 56 atoms in the primitive cell, and ended within 0.03 Å of the higher symmetry of space group Pbam.", "The crystal lies 5 meV per atom above another structure of this formula, a measured one (COD 1511162) in space group Pccn."]}, "run_times": {"this_property": ["r²SCAN relaxation in a fixed cell for the elastic constants, 7 runs (56 atoms, 24 k-points): from 25 s (1 step) to 1.7 min (6 steps) on 16 vCPUs (AMD EPYC), summing to 7.7 min."]}}